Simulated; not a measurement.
{"formula": "CuInGa4Se8", "space_group": "P-42m", "property": "large polarons", "method": {"name": "r²SCAN+rVV10, by Fröhlich's model and Feynman's solution of it, from the band masses, the Born charges and the vibrations at Γ, with the response to a field in r²SCAN", "program": "dft", "known_error": "In our tests on six simple semiconductors and halides, the electrons' coupling lay within 20% of the value that follows from measurements in five (listed by Devreese, arXiv:cond-mat/0004497) and was half of it in CuCl (whose measured phonon we took from memory), and holes, edges of d or f bands and compounds of Pb, Bi or Po weren't tested."}, "notes": ["Spin–orbit coupling is left out. Where an edge is made of the levels of In or Se, other than s levels, it can change that carrier's mass severalfold, and the other values change with the mass.", "Masses are in electron masses, at the polar phonons' energy from each band edge, and α is the Fröhlich coupling. The model leaves out short-range forces, which can trap a carrier whatever its α.", "The remaining notes are on the crystal's structure and ground state.", "r²SCAN+rVV10 puts Cu's and Ag's filled d levels too high, so such a compound's gap is typically 0.6 to 1.1 eV too narrow, and can close."], "caution": "Some of these results are doubtful; see the notes after them.", "structure": {"cell": {"a": 5.459, "c": 11.344}, "sites": [["Cu", "1a", 0, 0, 0], ["In", "1b", 0.5, 0.5, 0.5], ["Ga", "4m", 0, 0.5, 0.2376], ["Se", "4n", 0.2212, 0.2212, 0.3729], ["Se", "4n", 0.2634, 0.2634, 0.8862]], "relaxed_in": "r²SCAN+rVV10", "starting_structure": "a calculated one, made by putting other elements into a structure from the Materials Project or the Crystallography Open Database and relaxing it with the learned potential PET-OMat"}, "values": {"electron_frohlich_coupling": 0.309, "electron_polaron_binding_meV": 8.2, "electron_polaron_mass_m_e": 0.15, "hole_frohlich_coupling": 1.17, "hole_polaron_binding_meV": 31, "hole_polaron_mass_m_e": 1.5, "mean_longitudinal_polar_phonon_meV": 27}, "ground_state": {"method": "r²SCAN+rVV10", "program": "dft", "energy_above_hull_meV_per_atom": 8, "magnetic_order": "none"}, "notes_on_the_results": {"notes": ["ε∞ is 7.91 and ε₀ is 11.1, and 1/ε∞ − 1/ε₀, as a mean over directions, is 0.0365. The longitudinal polar modes that screen most lie between 13 and 35 meV.", "Electrons, at Γ: the conductivity mass is 0.14, and α uses ⟨√m⟩² = 0.14. Summed over the polar modes, α is 0.31, and with a mean phonon of 27 meV the length √(ħ/2mω) is 32.5 Å. The polaron is bound by 8.2 meV, and its mass is 0.15.", "Holes, at A: the conductivity mass is 1.2, and α uses ⟨√m⟩² = 2.0, over 2 bands. Summed over the polar modes, α is 1.17, and with a mean phonon of 26 meV the length √(ħ/2mω) is 8.6 Å. The polaron is bound by 31.5 meV, and its mass is 1.5. By direction and band, the masses run from about 0.40 to 10 or more, so one mass stands for them only roughly. The band is no ellipsoid, and by a rough estimate its warping could change the polaron's mass by a tenth to a fifth. Another valley at Γ, 0.09 eV further from the gap, is left out.", "Each band within 0.12 eV of an edge is calculated out to 0.4 Å⁻¹ from it, and interpolated smoothly between the calculated directions. The conductivity mass is from the carriers' mean squared speed in those bands, by Boltzmann's weights. Their kT is set to two fifths of the phonons' energy, so that a parabolic band's current would be carried at that energy.", "For the coupling and the range of masses, a band is taken as a parabola in each direction, which understates α and the polaron's mass where it flattens further out. Where it doesn't reach the phonons' energy, the parabola is fitted where it comes nearest to that, and is rough. In the coupling, a split-off band counts by its Boltzmann factor at 300 K, or is left out if it's over 0.04 eV away and flat in some direction. A polaron's mass is the conductivity mass times the factor that Feynman's whole solution gives for the ellipsoid that best fits its band.", "With so narrow a calculated gap, ε∞ and a light band's mass can be far off, and the polarons' values with them."]}, "run_times": {"this_property": ["r²SCAN+rVV10 finite-difference Γ-point phonons with their ground state (14 atoms, 64 k-points): 3.3 min on 16 vCPUs (Intel Xeon).", "r²SCAN DFPT permittivity and Born charges with their ground state (14 atoms, 64 k-points, 216-point k-mesh for the density and further k-points of its own for the field's response): 2.4 min on 16 vCPUs (AMD EPYC).", "r²SCAN+rVV10 single point with band energies, 2 runs (14 atoms, 64 k-points, bands at 49 k-points): 10 s each on 16 vCPUs (AMD EPYC).", "r²SCAN+rVV10 single point with band energies, 2 runs (14 atoms, 64 k-points, bands at 10 k-points): 22 to 24 s each on 4 vCPUs (Intel Xeon).", "r²SCAN+rVV10 single point with band energies, 7 runs (14 atoms, 64 k-points): from 23 s to 70 s (both of those: bands at 11 k-points) on 4 vCPUs (Intel Xeon), summing to 5.1 min.", "Together these used 2.0 vCPU-hours."]}}